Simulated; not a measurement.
{"formula": "Mn2B3", "space_group": "Cmcm", "property": "relaxed structure and formation energy", "method": {"name": "r²SCAN", "program": "dft", "known_error": "On magnetic metals in our tests, it missed measured formation enthalpies by 0.08 eV per atom and volumes by 2% on average. Its competing phases and elements may have used one too. Put on one zero, their energies agreed within 0.13 meV per atom in nine of ten, but about one magnetic run in fifty ended in another state."}, "notes": ["A learned potential took the relaxation's first steps, and DFT finished it. No distortion of lower symmetry was looked for, except any that an order of spins or orbitals brings, so the crystal may be unstable against one.", "The hull is built from a list of measured and predicted phases of these elements, in the same method. Most of those were relaxed by a learned potential and then loosely by DFT, which in a few left the potential's cell as it was.", "In our tests the cohesive energies of 22 transition metals missed by 0.4 eV per atom on average, and a compound carries its elements' errors in proportion.", "The states at the Fermi level are averaged over about 0.1 eV.", "A label such as Mn1 counts that element's sites, in the structure's order.", "The formation energy is relative to antiferromagnetic δ-Mn (lower in r²SCAN than its usual form) and α-rhombohedral B.", "Our list of phases has no other structure of this formula, so none was compared.", "r²SCAN can give a metal moments that are too large, or that the real one lacks, and can choose the wrong order."], "caution": "Some of these results are doubtful; see the notes after them.", "values": {"formation_energy_eV_per_atom": -0.354, "energy_above_hull_meV_per_atom": 36, "cohesive_energy_eV_per_atom": 5.36, "band_gap_eV": 0.0, "states_at_fermi_level_per_eV_per_atom": 0.43, "unenhanced_sommerfeld_coefficient_mJ_per_K2_per_mol_of_atoms": 1.01, "density_g_per_cm3": 5.79, "volume_Å3_per_atom": 8.16, "magnetic_order": "antiferromagnetic", "kind_of_order_is_decided_in_this_method": false, "net_moment_μB_per_formula_unit": 0.0, "dimensions_of_bonding": 3, "is_polar": false, "nearest_neighbours_Å": {"B–B": 1.74, "Mn–B": 2.16}, "neighbours": {"Mn1": "12 B (4 at 2.28, 6 at 2.29 and 2 at 2.35 Å) and 8 Mn (2 at 2.87 and 6 at 2.99 Å)", "Mn2": "7 B (2 at 2.16, 4 at 2.21 and 1 at 2.28 Å) and 10 Mn (4 at 2.68, 2 at 2.87 and 4 at 2.99 Å)", "B1": "3 B (1 at 1.74 and 2 at 1.76 Å) and 6 Mn (2 at 2.16 and 4 at 2.29 Å)", "B2": "3 B at 1.74 Å and 6 Mn (4 at 2.28 and 2 at 2.29 Å)", "B3": "2 B at 1.76 Å (116° apart) and 7 Mn (4 at 2.21, 1 at 2.28 and 2 at 2.35 Å)"}, "lowest_mixture_of_other_formulas": [{"formula": "MnB", "space_group": "Pnma", "share_of_atoms": 0.667, "formation_energy_eV_per_atom": -0.468, "structure_is_from": "the Materials Project"}, {"formula": "MnB4", "space_group": "Pnnm", "share_of_atoms": 0.333, "formation_energy_eV_per_atom": -0.236, "structure_is_from": "the Materials Project"}], "energy_above_that_mixture_meV_per_atom": 36}, "structure": {"cell": {"a": 2.989, "b": 18.257, "c": 2.992}, "sites": [["Mn", "4c", 0, 0.0708, 0.25], ["Mn", "4c", 0, 0.7951, 0.25], ["B", "4c", 0, 0.3808, 0.25], ["B", "4c", 0, 0.4759, 0.25], ["B", "4c", 0, 0.6704, 0.25]], "relaxed_in": "r²SCAN", "before_relaxation": {"source": "a calculated one from the Open Quantum Materials Database", "space_group": "Cmcm", "cell": {"a": 2.947, "b": 17.942, "c": 2.96}, "sites": [["Mn", "4c", 0, 0.0725, 0.25], ["Mn", "4c", 0, 0.7954, 0.25], ["B", "4c", 0, 0.3801, 0.25], ["B", "4c", 0, 0.4759, 0.25], ["B", "4c", 0, 0.6737, 0.25]]}}, "notes_on_the_results": {"notes": ["The relaxed crystal is itself among the listed phases, one built by analogy with a form of Cr₂B₃.", "The magnetic order is undecided, since the lowest states are too close to rank with confidence.", "In its magnetic order, a distortion shifts atoms by up to 0.02 Å, which is averaged out in the structure that is given."]}, "run_times": {"relaxation_and_ground_state": ["The learned potential PET-OMat, first guess at the structure, which DFT may not use (10 atoms): 9 s on 4 vCPUs (Intel Xeon).", "r²SCAN single point, 10 runs (10 atoms): from 7 s (640 k-points, light settings) to 21 s (640 k-points, spin-polarised, light settings) on 4 vCPUs (AMD EPYC), summing to 2.6 min.", "r²SCAN single point, 20 runs (spin-polarised): from 8 s (10 atoms, 800 k-points, light settings) to 20 s (20 atoms, 616 k-points) on 16 vCPUs (AMD EPYC), summing to 3.9 min.", "r²SCAN relaxation, 5 runs (spin-polarised): from 12 s (10 atoms, 448 k-points, 6 steps) to 39 s (20 atoms, 320 k-points, 7 steps) on 16 vCPUs (AMD EPYC), summing to 1.8 min.", "r²SCAN single point with band energies (20 atoms, 616 k-points, bands at 366 k-points, spin-polarised): 32 s on 16 vCPUs (AMD EPYC).", "Together these used 1.8 vCPU-hours."]}}